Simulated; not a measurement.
{"formula": "KAgNpBr6", "space_group": "P-31c", "property": "band gap", "method": {"name": "HSE06, without phonons or spin–orbit coupling", "program": "dft", "known_error": "We have no test on such magnets, and in our tests on four magnetic dioxides of actinides HSE06 missed the measured gap by 0.3 eV on average."}, "notes": ["Spin–orbit coupling, which is left out, splits a partly filled f shell, and may change this gap markedly.", "The remaining notes are on the crystal's structure and ground state.", "A partly filled 5f shell has several states in r²SCAN, and a calculation can end in one that is up to 0.1 eV per atom above the lowest, with another gap and another ranking of the magnetic orders.", "The ground state's moments on neptunium are the spins alone, without the orbital moments that spin–orbit coupling brings. The real moments on neptunium, and their order, may be quite different, or they may vanish.", "r²SCAN puts the filled 5f levels of neptunium too high and the empty ones too low, so the real gap may be much wider than r²SCAN's, as it was by 1.5 to 2 eV in our tests of three dioxides.", "r²SCAN+rVV10 can choose the wrong magnetic order, or give one to a crystal that really has none."], "caution": "Some of these results are doubtful; see the notes after them.", "values": {"band_gap_eV": 2.37, "gap_type": "direct", "valence_top_at": "Γ", "conduction_bottom_at": "Γ", "least_direct_gap_eV": 2.37, "band_gap_with_spin_orbit_eV": null}, "structure": {"cell": {"a": 7.177, "c": 13.969}, "sites": [["K", "2b", 0, 0, 0], ["Ag", "2c", "1/3", "2/3", 0.25], ["Np", "2d", "2/3", "1/3", 0.25], ["Br", "12i", 0.0096, 0.3676, 0.6331]], "relaxed_in": "r²SCAN+rVV10", "starting_structure": "a calculated one from the Alexandria database"}, "ground_state": {"method": "r²SCAN+rVV10", "program": "dft", "energy_above_hull_meV_per_atom": 26, "band_gap_eV": 1.18, "band_gap_with_spin_orbit_eV": 1.18, "magnetic_order": "ferromagnetic", "kind_of_order_is_decided_in_this_method": false}, "notes_on_the_results": {"notes": ["Both edges belong to the majority spin.", "HSE06's state is the lower of two that were found with the d or f orbitals filled differently, by 110 meV per atom.", "HSE06 with spin–orbit coupling isn't set up here for magnets. The change that the coupling makes in r²SCAN+rVV10 would leave a gap of 2.37 eV, but what it does to this partly filled shell there needn't hold in HSE06.", "The remaining notes are on the crystal's structure and ground state.", "The magnetic order is undecided, since the lowest states are too close to rank with confidence.", "The magnetic order is in doubt, since the runs that ranked the orders may have filled the orbitals differently."]}, "run_times": {"this_property": ["HSE06 single point with band energies (18 atoms, 12 k-points, bands at 2 k-points, spin-polarised): 7.3 min on 16 vCPUs (Intel Xeon).", "HSE06 single point with band energies (18 atoms, 12 k-points, bands at 2 k-points, spin-polarised): 4.1 min on 32 vCPUs (Intel Xeon).", "PBEsol+U single point, 3 runs (18 atoms, 2×2×2 k-mesh, spin-polarised): 34 s to 4.3 min each on 4 vCPUs (Intel Xeon), summing to 5.5 min.", "PBEsol+U search for the lowest filling of the orbitals (18 atoms, 2×2×2 k-mesh, spin-polarised, light settings): 5.7 min on 4 vCPUs (Intel Xeon).", "Together these used 4.9 vCPU-hours."]}}